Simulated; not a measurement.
{"formula": "YNiGe3", "space_group": "Cmmm", "property": "sound speeds, the Debye temperature, and rough estimates of the thermal conductivity", "method": {"name": "Christoffel's equation for sound, starting from the crystal as relaxed in rev-vdW-DF2", "program": "VASP 6.6.1", "in_general": "The elastic constants, from strained cells in the ground state's own method, give the speeds and the Debye temperature. Cahill's model gives the conductivity of a glass, and Slack's formula a rough one for the crystal, with no scattering calculated and the anharmonicity guessed from Poisson's ratio. In our test on 51 measured crystals, with r²SCAN's elastic constants, Slack's was typically off by a factor of 2.6, either way. The ground state's own program gives the stresses. Our own scripts fit the elastic constants to them, and apply the published formulas."}, "values": {"longitudinal_sound_speed_of_a_polycrystal_in_km/s": null, "shear_sound_speed_of_a_polycrystal_in_km/s": null, "Debye_mean_of_the_sound_speeds_in_km/s": null, "highest_sound_speed_in_any_direction_in_km/s": null, "lowest_sound_speed_in_any_direction_in_km/s": null, "acoustic_impedance_of_a_polycrystal_in_MRayl": null, "Debye_temperature_from_the_elastic_constants_in_K": null, "least_lattice_thermal_conductivity_at_300_K_by_Cahill's_model_in_W/(m_K)": null, "lattice_thermal_conductivity_at_300_K_by_Slack's_formula_in_W/(m_K)": null}, "structure": {"cell": {"a": 4.084, "b": 21.564, "c": 4.071}, "sites": [["Y", "4i", 0, 0.1693, 0], ["Ni", "4j", 0, 0.3893, 0.5], ["Ge", "4i", 0, 0.4426, 0], ["Ge", "4j", 0, 0.0575, 0.5], ["Ge", "4j", 0, 0.2834, 0.5]], "relaxed_in": "rev-vdW-DF2", "starting_structure": "a calculated one from the Materials Project"}, "notes_on_the_results": {"notes": ["Sound, from the elastic constants by VASP's rev-vdW-DF2: not settled, since a strained cell's calculation failed."]}, "run_times": {"this_calculation": ["The learned potential PET-OMat, finite-difference Hessian to precondition DFT's relaxation, 3 runs (10 atoms): 9 to 10 s each on 4 vCPUs (AMD EPYC), summing to 29 s.", "VASP, rev-vdW-DF2 relaxation in a fixed cell for the elastic constants, 2 runs (10 atoms, 14×14×14 k-mesh): 3.6 h (6 steps) and 5.7 h (4 steps) on 16 vCPUs (AMD EPYC).", "VASP, rev-vdW-DF2 relaxation in a fixed cell for the elastic constants, unfinished (10 atoms, 14×14×14 k-mesh): 6.0 h on 16 vCPUs (AMD EPYC).", "Together these used 245 vCPU-hours."]}}